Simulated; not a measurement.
{"formula": "Rb2LiGdBr6", "space_group": "Fm-3m", "property": "effective masses", "method": {"name": "r²SCAN+rVV10 without spin–orbit coupling or phonons, as the bare bands' conductivity masses, averaged over each edge's carriers at 300 K", "program": "The DFT code and BoltzTraP2 26.3.1"}, "notes": ["The distance to the next band is the least at one k-point, among the states within 0.1 eV of the edge.", "A density-of-states mass is that of one band with both spins which would hold as many carriers.", "Spin–orbit coupling on its heavy atoms can change the masses markedly.", "Spin–orbit coupling splits a degenerate valence top, and in our tests on nine cubic crystals made the holes' density-of-states mass 1.8 times lighter.", "The moments are held in their order, which a real crystal may have lost at 300 K. Another order, even of nearly the same energy, can halve or double a heavy mass.", "Values are capped at 50 mₑ. A heavier mass is only rough, and the interpolation's noise can make it far too light.", "The remaining notes are on the crystal's structure and ground state.", "The gap of a halide in r²SCAN+rVV10 is typically 25 to 35% too narrow, by our tests.", "r²SCAN+rVV10 can choose the wrong magnetic order, or give one to a crystal that really has none."], "caution": "Some of these results are doubtful; see the notes after them.", "values": {"electron_mass_mₑ": "over 50", "electron_density_of_states_mass_mₑ": 26, "effective_density_of_conduction_states_at_300_K_per_cm3": 3.3e+21, "conduction_bottom_at": "Γ", "distance_to_the_next_conduction_band_of_its_spin_eV": 0.05, "distance_to_the_conduction_bottom_of_the_other_spin_eV": 0.9, "hole_mass_mₑ": 1.6, "hole_density_of_states_mass_mₑ": 6.1, "effective_density_of_valence_states_at_300_K_per_cm3": 3.8e+20, "valence_top_at": "Γ", "distance_to_the_next_valence_band_of_its_spin_eV": 0.0, "distance_to_the_valence_top_of_the_other_spin_eV": 0.0}, "structure": {"cell": {"a": 10.906}, "sites": [["Rb", "8c", 0.25, 0.25, 0.25], ["Li", "4a", 0, 0, 0], ["Gd", "4b", 0.5, 0.5, 0.5], ["Br", "24e", 0.2446, 0, 0]], "relaxed_in": "r²SCAN+rVV10", "starting_structure": "a calculated one from the Open Quantum Materials Database"}, "ground_state": {"method": "r²SCAN+rVV10", "program": "dft", "energy_above_hull_meV_per_atom": 24, "magnetic_order": "ferromagnetic", "kind_of_order_is_decided_in_this_method": false}, "notes_on_the_results": {"notes": ["Electrons, whose edge lies at Γ: 840 mₑ in all directions. Their density-of-states mass, that of one band with both spins which would hold as many carriers as all their valleys do, is 25.8 mₑ. At the edge's own wavevector, the next band of its spin lies 0.07 eV higher. Among the states within 0.1 eV of the edge, that vertical distance falls to about 0.05 eV. The other spin's edge lies about 0.90 eV higher.", "Three bands of one spin meet at the valence top, to within 5 meV.", "HSE06 puts the conduction bottom in the other spin, so the electrons' masses may differ from these.", "The conduction bottom is probably gadolinium's empty 4f level, as it chiefly was in 161 of the 162 similar crystals with such heavy electrons whose edges we analysed. The electrons' masses then depend strongly on where that level falls, and in one repeat a second code's was nearly three times as heavy.", "The remaining notes are on the crystal's structure and ground state.", "The magnetic order is undecided, since the lowest states are too close to rank with confidence. The spins lie 7.7 Å or more apart and hardly couple, so they would be paramagnetic at all but the lowest temperatures."], "on_the_method": {"known_error": "We have no test on magnets or on bands as narrow as its electrons', whose masses depend strongly on the functional, and whose real carriers often hop as small polarons."}}, "run_times": {"this_property": ["r²SCAN+rVV10 single point with band energies, 6 runs (10 atoms, 128 k-points, spin-polarised): from 10 s (bands at 164 k-points) to 67 s (bands at 320 k-points) on 16 vCPUs, summing to 2.7 min.", "BoltzTraP2, band interpolation and Boltzmann transport (10 atoms, 19 bands, 253 irreducible k-points): 13 s on 4 vCPUs (AMD EPYC).", "Together these used 44 vCPU-minutes."]}}